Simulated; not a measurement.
{"property": "formation energy and charge levels of a defect in a 2D semiconductor or insulator", "host": "monolayer PdS₂ (pentagonal)", "formula": "PdS2", "defect": "an adatom of O", "symbol": "O_ad", "series": ["Adatoms on monolayer PdS₂, with what is put in changing", "Monolayers with O as an adatom, with the host changing"], "method": "Plane-wave PAW DFT in our DFT code, on a free-standing monolayer that repeats only in its plane, with no symmetry and no vibrations. r²SCAN+rVV10 made 99 rough relaxations in a cell of 48 sites at one k-point, from different sites, remade bonds, random moves and net spins, and from the lowest neutral shapes among 120 relaxations in the learned potential PET-MAD and in another. r²SCAN+rVV10 relaxed the lowest few at each charge in the main cell of 72 sites at Γ, and HSE06, which has no dispersion here, relaxed the lowest few of those, and each charge's shape at the next. r²SCAN+rVV10 also tried HSE06's lowest. rev-vdW-DF2 relaxed only r²SCAN+rVV10's lowest, or failing that HSE06's. Each of these three functionals has its own lattice, which is held. Forces were brought under 0.025 eV/Å. The charges from −2 to +2 were tried. The screened hybrid is a single point on HSE06's structure. It is r²SCAN with a share of exact exchange that follows the sheet's calculated screening, from 7% at short range to 100% at long range. Spin–orbit coupling is only in the values that name it, which are single points with any moment along the normal. Each listed charge's lowest state in the main cell was tested by our DFT code's search for lower electronic states. A charged cell is corrected to a lone defect by our own form of the dielectric-slab correction (after Komsa and others, Phys. Rev. X 4, 031044), with r²SCAN+rVV10's static polarisabilities and the far atoms' potentials.", "lab_check_and_known_error": "This kind missed its lab check for levels, sites and ionisation energies, and passed it for the type of doping. The levels were measured by tunnelling in Mo and W dichalcogenides on substrates, while these sheets are free, and are themselves uncertain by 0.1 to 0.35 eV. With spin–orbit shifts added, HSE06's one-electron levels missed 21 measured depths by 0.30 eV on average (14% of the gap, against a mark of 10%), mostly by being shallower, and ordered 87% of clearly different pairs rightly. Its charge transition levels missed 12 by 0.29 eV (15%), the screened hybrid's by 0.27 (14%), and both ordered only 55% rightly. HSE06 had the measured type of doping in 24 of 26 cases, and the site, shape or spin in 10 of 14, some of them measured on thicker crystals, and two hosts' ionisation energies missed by 3% on average. Before doubtful measurements were set aside those were 25 of 29, 10 of 15 and, for three hosts, 6%. No formation energy was checked against a measurement. In r²SCAN+rVV10, and mostly in Mo and W dichalcogenides, a cell about twice as large moved formation energies and levels by 0.02 eV on average (under 1% of the mean energy or gap), though a shallow carrier's can move by 0.2. In that functional VASP repeated 49 formation energies to 0.02 eV on average (0.7% of their mean size), and 99 levels to under 0.01 eV (0.3% of the gap). In 59 cases from across this kind, a search with three times the starts found an HSE06 state that was over 0.1 eV lower (4% of a typical gap) at 10 of 195 charges, by up to 0.85 eV, though at none in a Mo or W dichalcogenide.", "definitions": "A defect counts as named while its guests stay near their sites and no other atom leaves its own by most of a bond. Other defects of the same atoms, such as swaps, weren't searched in full. Charge transition levels are thermodynamic, between the lowest shapes and spins found at each charge, and include the weakly screened energy of charging a sheet in vacuum. Of the band gaps, only the screened hybrid's and G₀W₀'s have that energy too, so a level just beyond another method's edge (a negative depth) can be inside a free sheet's gap. The screened hybrid's depths can be a few tenths of an eV too large, as its gap is mostly wider than G₀W₀'s and lacks spin–orbit coupling. A substrate or a dielectric would narrow the gap, and make donors and acceptors shallower. A carrier spreads over the cell if its mean weight on the outer half of the atoms is over 60% of that on all. A charge that is only such a carrier isn't counted, and a method that doesn't hold a charge has no value for its levels. A defect that is positive at mid-gap acts as a donor, and one that is negative as an acceptor, while a neutral one may still be a deep trap. There two charges are given where a level lies within 0.1 eV, and a neutral defect's spread carrier counts as given up. The screening length is 2π times the in-plane polarisability. One-electron levels are Kohn–Sham eigenvalues above that method's valence band, aligned by the far atoms with no charge correction. They're among the ten bands on either side of the last filled one, less those that spread over the cell. Without spin or spin–orbit coupling each holds two electrons. HSE06's solid reservoirs have r²SCAN+rVV10's cells, which are scaled to its own minimum unless they hold layers, chains or molecules. In a limit that is rich in one of the host's elements, the monolayer sets the other's, and no further compound is considered. A method in which the monolayer is unstable against its elements has no such limits. Heights count from the bent sheet, and nearest atoms are in Å from the defect's middle, with z along the normal. Moments are Hirshfeld's. A small v is a vacancy.", "notes": ["HSE06 suits metals poorly, so its formation energies that rest on metallic Pd are less sure, though the levels don't rest on that. In HSE06, r²SCAN+rVV10 and rev-vdW-DF2 that metal has a cohesion of about 3.0, 4.4 and 4.0 eV an atom.", "At the charge +2, r²SCAN+rVV10 didn't hold a further hole at the defect.", "At the charge +1, r²SCAN+rVV10 didn't hold a further hole at the defect.", "In r²SCAN+rVV10 the level to the charge -1 lies well inside the conduction band, and isn't listed.", "In r²SCAN+rVV10 the level to the charge -2 lies well inside the conduction band, and isn't listed."], "host_values": {"lattice_constants_Å": {"HSE06": [5.427, 5.524], "r²SCAN+rVV10": [5.407, 5.526], "rev-vdW-DF2": [5.435, 5.551]}, "bonds_in_HSE06_Å": {"S–S": [2.08], "Pd–S": [2.31, 2.32]}, "band_gap_eV": {"HSE06": 2.19, "screened hybrid": 2.76, "r²SCAN+rVV10": 1.44, "rev-vdW-DF2": 1.3, "r²SCAN+rVV10 with spin–orbit coupling": 1.41, "G₀W₀ from r²SCAN, on HSE06's structure": 2.49}, "valence_band_from_the_vacuum_eV": {"HSE06": -6.2, "screened hybrid": -6.53, "r²SCAN+rVV10": -5.75, "rev-vdW-DF2": -5.78, "r²SCAN+rVV10 with spin–orbit coupling": -5.75}, "static_screening_length_in_r²SCAN+rVV10_Å": 24.8, "formation_energy_eV_per_formula_unit": {"HSE06": -1.29, "r²SCAN+rVV10": -0.65, "rev-vdW-DF2": -0.58}}, "formation_energy_when_neutral_eV": {"from O₂ gas": {"HSE06": -0.83, "r²SCAN+rVV10": -1.07, "rev-vdW-DF2": -1.07}}, "energy_released_as_the_free_neutral_atom_joins_the_sheet_eV": {"HSE06": 3.54, "r²SCAN+rVV10": 3.9, "rev-vdW-DF2": 4.15}, "charge_with_the_Fermi_level_at_mid_gap": {"HSE06": "0", "screened hybrid": "0", "r²SCAN+rVV10": "0", "rev-vdW-DF2": "0"}, "charges_stable_within_the_gap": {"HSE06": [0], "screened hybrid": [0]}, "charge_transition_levels": [], "agreement_of_the_methods": "HSE06, r²SCAN+rVV10 and rev-vdW-DF2 agree on the sign of the formation energy from the elements, and span 0.24 eV, or 22% of the largest. HSE06, screened hybrid, r²SCAN+rVV10 and rev-vdW-DF2 agree on its charge at mid-gap.", "states": [{"charge": 0, "method": "HSE06", "net_spin_μB": 0, "structure": "One O lies 1.41 Å beyond the sheet's outer plane of atoms, leaning from its nearest atom, with 1 S at 1.46 Å.", "Bader_charges_e": ["O -1.27"], "one_electron_levels_in_the_gap_eV": {"HSE06": [], "r²SCAN+rVV10 with spin–orbit coupling": []}, "nearest_atoms": ["O 0.00 0.00 2.08", "S -0.29 -0.26 0.67", "S 0.87 0.98 -0.59", "Pd 0.31 -2.39 0.05", "Pd -2.40 0.38 0.07", "S -1.84 2.54 0.71"]}], "lowest_neutral_shapes_of_the_search": [{"method": "r²SCAN+rVV10, roughly, in the small cell", "above_the_lowest_eV": 0.0, "net_spin_μB": 0, "structure": "One O lies 1.41 Å beyond the sheet's outer plane of atoms, leaning from its nearest atom, with 1 S at 1.47 Å."}, {"method": "r²SCAN+rVV10, roughly, in the small cell", "above_the_lowest_eV": 0.4, "net_spin_μB": 0, "structure": "One O lies 0.91 Å beyond the sheet's outer plane of atoms, with 1 S at 1.53 Å and 1 Pd at 2.06 Å. Of the host's atoms, these have drawn apart: Pd–S from 2.33 to 3.14 Å. The sheet bends by 0.3 Å across the cell."}, {"method": "r²SCAN+rVV10, roughly, in the small cell", "above_the_lowest_eV": 0.52, "net_spin_μB": 0, "structure": "One O lies 0.88 Å beyond the sheet's outer plane of atoms, with 1 S at 1.53 Å and 1 Pd at 2.05 Å. Of the host's atoms, these have drawn apart: Pd–S from 2.31 to 3.18 Å. The sheet bends by 0.5 Å across the cell."}, {"method": "r²SCAN+rVV10, roughly, in the small cell", "above_the_lowest_eV": 1.13, "net_spin_μB": 0, "structure": "One O lies 0.62 Å beyond the sheet's outer plane of atoms, bridging two atoms, with 2 S at 1.66 and 1.70 Å. Of the host's atoms, these have drawn apart: S–S from 2.10 to 2.76 Å. The sheet bends by 0.5 Å across the cell."}], "run_times": ["r²SCAN+rVV10 single point in our DFT code (48 atoms): 17 s on 4 vCPUs (AMD EPYC).", "r²SCAN+rVV10 rough relaxations of the search, up to eight in turn, in our DFT code, 17 runs (49 atoms): 63 to 1,836 s each on 4 vCPUs (AMD EPYC, Intel Xeon).", "relaxations with a learned potential, and not DFT (49 atoms): 9 s on one shared H100.", "relaxations with the learned potential PET-MAD, and not DFT (49 atoms): 116 s on 16 vCPUs (AMD EPYC).", "r²SCAN+rVV10 single point in our DFT code, 3 runs (72 to 73 atoms): 23 to 53 s each on 16 vCPUs (AMD EPYC, Intel Xeon).", "r²SCAN+rVV10 relaxation in our DFT code, 10 runs (73 atoms): 46 to 177 s each on 16 vCPUs (AMD EPYC, Intel Xeon).", "HSE06 single point in our DFT code (72 atoms): 9 s on one H200.", "HSE06 relaxation in our DFT code (73 atoms): 10 s on one H200.", "HSE06 search for a lower electronic state in our DFT code (73 atoms): 33 s on one H200.", "r²SCAN+rVV10 search for a lower electronic state in our DFT code (73 atoms): 284 s on 16 vCPUs (Intel Xeon).", "screened hybrid single point in our DFT code (72 atoms): 21 s on one H200.", "screened hybrid single point with a search for a lower electronic state in our DFT code (73 atoms): 32 s on one H200.", "rev-vdW-DF2 single point in our DFT code (72 atoms): 27 s on 16 vCPUs (Intel Xeon).", "rev-vdW-DF2 relaxation with a search for a lower electronic state in our DFT code (73 atoms): 62 s on 16 vCPUs (Intel Xeon).", "r²SCAN+rVV10 spin–orbit single point in our DFT code (72 atoms): 13 s on one H200.", "r²SCAN+rVV10 spin–orbit single point with a search for a lower electronic state in our DFT code (73 atoms): 14 s on one H200."]}